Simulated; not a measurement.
{"formula": "Ba3Zn2Ga4", "space_group": "P-6m2", "property": "relaxed structure and formation energy", "method": {"name": "r²SCAN", "program": "dft", "known_error": "On alloys and other crystals with few anions or none in our tests, it missed measured formation enthalpies by 0.05 eV per atom and volumes by 1.5% on average. Its competing phases and elements may have used any of our builds. Put on one zero, their energies agreed within 0.13 meV per atom in nine of ten, but about one magnetic run in fifty ended in another state."}, "notes": ["A learned potential took the relaxation's first steps, and DFT finished it. No distortion of lower symmetry was looked for, except any that an order of spins or orbitals brings, so the crystal may be unstable against one.", "The hull is built from a list of measured and predicted phases of these elements, in the same method. Most of those were relaxed by a learned potential and then loosely by DFT, which in a few left the potential's cell as it was.", "The states at the Fermi level are averaged over about 0.1 eV.", "A label such as Ba1 counts that element's sites, in the structure's order.", "The formation energy is relative to bcc Ba, hcp Zn and α-Ga.", "Our list of phases has no other structure of this formula, so none was compared."], "caution": "Some of these results are doubtful; see the notes after them.", "values": {"formation_energy_eV_per_atom": -0.447, "energy_above_hull_meV_per_atom": 23, "cohesive_energy_eV_per_atom": 2.71, "band_gap_eV": 0.0, "states_at_fermi_level_per_eV_per_atom": 0.45, "unenhanced_sommerfeld_coefficient_mJ_per_K2_per_mol_of_atoms": 1.05, "density_g_per_cm3": 5.28, "volume_Å3_per_atom": 28.7, "magnetic_order": "ferrimagnetic", "kind_of_order_is_decided_in_this_method": false, "net_moment_μB_per_formula_unit": 0.13, "dimensions_of_bonding": 3, "is_polar": false, "nearest_neighbours_Å": {"Ga–Ga": 2.54, "Zn–Ga": 2.54, "Zn–Zn": 2.54, "Ba–Ga": 3.6, "Ba–Zn": 3.6}, "neighbours": {"Ba1": "6 Ga at 3.61 Å, 6 Zn at 3.62 Å and 6 Ba at 4.40 Å", "Ba2 and Ba3": "3 Zn at 3.60 Å, 9 Ga at 3.60 to 3.62 Å and 6 Ba at 4.40 Å", "Zn1 and Zn2": "3 Zn at 2.54 Å and 6 Ba at 3.62 Å", "Zn3": "3 Ga at 2.54 Å and 6 Ba at 3.60 Å", "Ga1, Ga2, Ga3 and Ga4": "3 Ga at 2.54 Å and 6 Ba at 3.61 to 3.62 Å", "Ga5": "3 Zn at 2.54 Å and 6 Ba at 3.60 Å"}, "lowest_mixture_of_other_formulas": [{"formula": "BaGa2", "space_group": "P6/mmm", "share_of_atoms": 0.367, "formation_energy_eV_per_atom": -0.577, "structure_is_from": "the Materials Project"}, {"formula": "Ba5Ga6", "space_group": "P6_3/mcm", "share_of_atoms": 0.367, "formation_energy_eV_per_atom": -0.515, "structure_is_from": "the Materials Project"}, {"formula": "BaZn5", "space_group": "Cmcm", "share_of_atoms": 0.267, "formation_energy_eV_per_atom": -0.26, "structure_is_from": "the Materials Project"}], "energy_above_that_mixture_meV_per_atom": 23}, "structure": {"cell": {"a": 4.404, "c": 30.757}, "sites": [["Ba", "2g", 0, 0, 0.084], ["Ba", "2g", 0, 0, 0.2507], ["Ba", "2g", 0, 0, 0.4164], ["Zn", "1c", "1/3", "2/3", 0], ["Zn", "1e", "2/3", "1/3", 0], ["Zn", "2h", "1/3", "2/3", 0.3336], ["Ga", "1d", "1/3", "2/3", 0.5], ["Ga", "1f", "2/3", "1/3", 0.5], ["Ga", "2h", "1/3", "2/3", 0.1671], ["Ga", "2i", "2/3", "1/3", 0.1671], ["Ga", "2i", "2/3", "1/3", 0.3336]], "relaxed_in": "r²SCAN", "before_relaxation": {"source": "a calculated one from the Alexandria database", "space_group": "P-6m2", "cell": {"a": 4.449, "c": 30.893}, "sites": [["Ba", "2g", 0, 0, 0.0831], ["Ba", "2g", 0, 0, 0.2513], ["Ba", "2g", 0, 0, 0.4155], ["Zn", "1c", "1/3", "2/3", 0], ["Zn", "1e", "2/3", "1/3", 0], ["Zn", "2h", "1/3", "2/3", 0.3334], ["Ga", "1d", "1/3", "2/3", 0.5], ["Ga", "1f", "2/3", "1/3", 0.5], ["Ga", "2h", "1/3", "2/3", 0.1663], ["Ga", "2i", "2/3", "1/3", 0.1675], ["Ga", "2i", "2/3", "1/3", 0.3335]]}}, "notes_on_the_results": {"notes": ["Another order lies about as low in the rougher runs, and the net moment is small, so the kind of order isn't decided.", "The relaxed crystal is itself among the listed phases, one from Alexandria.", "DFT often gives a metal weak moments that the real one lacks, so this one's may not be real."]}, "run_times": {"relaxation_and_ground_state": ["The learned potential PET-MAD, first guess at the structure, which DFT may not use (18 atoms): 10 s on 4 vCPUs (Intel Xeon).", "r²SCAN single point, 2 runs (18 atoms): 30 s (128 k-points, light settings) and 58 s (25 k-points, spin-polarised) on 4 vCPUs (AMD EPYC).", "r²SCAN single point, 10 runs: from 11 s (18 atoms, 242 k-points) to 65 s (18 atoms, 242 k-points, spin-polarised) on 16 vCPUs (AMD EPYC), summing to 5.7 min.", "r²SCAN relaxation, 4 runs (18 atoms): from 22 s (162 k-points, 5 steps) to 91 s (242 k-points, spin-polarised, 5 steps) on 16 vCPUs (AMD EPYC), summing to 3.0 min.", "r²SCAN single point with band energies (18 atoms, 242 k-points, bands at 74 k-points, spin-polarised): 96 s on 16 vCPUs (AMD EPYC).", "Together these used 2.9 vCPU-hours."]}}